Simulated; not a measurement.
{"formula": "ZrIrBi", "space_group": "F-43m", "property": "dielectric response", "method": {"name": "r²SCAN perturbation theory, at 0 K", "program": "dft", "known_error": "In our tests of r²SCAN on salts of Pb or Bi, without spin–orbit coupling, the static permittivity was typically 17% from the measured one and up to 68% (12 crystals), and the electronic permittivity was typically 26% too low where it was over 10 (6 crystals)."}, "notes": ["The indices and the reflectance, at normal incidence, hold well below the gap and above the vibrations, and the polarisability is by Clausius and Mossotti's relation.", "The listed frequencies are harmonic, at Γ and transverse, with each degenerate set given once. Stability away from Γ wasn't calculated.", "The static permittivity is for a cell that keeps its shape, so it leaves out any part from a piezoelectric strain.", "The remaining notes are on the crystal's structure and ground state.", "Without spin–orbit coupling, the gap in r²SCAN of a compound of Pb, Bi or Po can be far wider than the real one, as it is in PbTe and Bi₂Te₃.", "With spin–orbit coupling a gap in r²SCAN is usually too narrow, so it needn't be nearer the real one than the gap without."], "caution": "Some of these results are doubtful; see the notes after them.", "structure": {"cell": {"a": 6.443}, "sites": [["Zr", "4a", 0, 0, 0], ["Ir", "4c", 0.25, 0.25, 0.25], ["Bi", "4b", 0.5, 0.5, 0.5]], "relaxed_in": "r²SCAN", "starting_structure": "a calculated one, made by putting other elements into a structure from the Materials Project or the Crystallography Open Database and relaxing it with the learned potential PET-OMat"}, "values": {"static_permittivity": 24.6, "electronic_permittivity": 18.3, "ionic_permittivity": 6.25, "refractive_index": 4.28, "principal_refractive_indices": [4.279, 4.279, 4.279], "birefringence": 0.0, "reflectance_below_the_gap": 0.386, "electronic_polarisability_Å3_per_formula_unit": 13.6, "static_permittivity_tensor": [[24.6, 0, 0], [0, 24.6, 0], [0, 0, 24.6]], "electronic_permittivity_tensor": [[18.3, 0, 0], [0, 18.3, 0], [0, 0, 18.3]], "born_charges_e": [{"site": "Zr", "mean": 2.85}, {"site": "Ir", "mean": -4.95}, {"site": "Bi", "mean": 2.1}], "infrared_active_frequencies_cm-1": [147, 182], "permittivity_that_each_adds": [2.76, 3.49], "other_optical_frequencies_cm-1": [], "highest_polar_longitudinal_frequency_cm-1": 201}, "ground_state": {"method": "r²SCAN", "program": "dft", "energy_above_hull_meV_per_atom": 0, "magnetic_order": "none"}, "notes_on_the_results": {"notes": ["The k-mesh may be coarse for the vibrations. It wasn't refined further, since a small error in their forces would change the static permittivity by under 4%.", "The least direct gap is only 0.55 eV in r²SCAN, whose gaps are usually too narrow, and spin–orbit coupling is left out, so the electronic permittivity and the figures that follow from it may be far off.", "Of the 6.25 that the ions add to the mean permittivity, 3.49 comes from the vibration at 182 cm⁻¹ (kinetic energy 78% Zr and 19% Ir) and 2.76 from that at 147 cm⁻¹ (55% Bi and 42% Ir). The polar vibrations' mean frequency, weighted by what each adds and taken over inverse squares, is 164 cm⁻¹.", "The lowest optical vibration's kinetic energy is 55% Bi and 42% Ir, and the highest one's 78% Zr and 19% Ir."]}, "run_times": {"this_property": ["r²SCAN DFPT Γ-point phonons, permittivity and Born charges with their ground state (3 atoms, 8×8×8 k-mesh, further k-points of its own for the field's response): 36 s on 4 vCPUs (AMD EPYC)."]}}